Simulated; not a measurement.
{"formula": "C18H15N5O", "space_group": "P-1", "property": "refractive index and optical absorption", "method": {"name": "r²SCAN+rVV10 by independent particles, moved to HSE06's gap, without excitons, local fields, phonons or spin–orbit coupling", "program": "dft", "known_error": "In our tests on three crystals of molecules or rare-gas atoms the refractive index was 6 to 9% too high, partly because their relaxed cells are denser than the measured ones."}, "notes": ["Local fields, which are strong in a molecule or a molecular ion, would lower the index most along its bonds, and can halve the birefringence, though they hardly changed a carbonate's.", "The onsets rest on HSE06's gap, which is too narrow in such crystals, and leave out excitons, which lower a real edge and so take back much of that error, or reverse it. In our two tests, that gap lay 0.3 and 0.4 eV above the measured edge of absorption.", "Coordinates of k are in the reciprocal axes of the conventional cell.", "The remaining notes are on the crystal's structure and ground state.", "In a crystal of molecules, the gap in r²SCAN+rVV10 was typically 35 to 45% narrower than by G₀W₀ in our tests."], "caution": "The crystal's structure or ground state is in some doubt; see the notes after the results.", "values": {"refractive_index_at_long_wavelengths": 1.89, "electronic_permittivity": 3.58, "refractive_index_at_589_nm": 2.0, "refractive_index_at_589_nm_by_polarisation": {"at 19° from a": 1.58, "nearly perpendicular to the ab plane": 2.11, "at 30° from b": 2.24}, "birefringence_at_long_wavelengths": 0.524, "birefringence_at_589_nm": 0.654, "abbe_number": 9.6, "onset_of_direct_absorption_at_1_per_μm_eV": 3.4, "onset_above_band_gap_eV": 0.05, "onset_of_direct_absorption_at_10_per_μm_eV": 3.4, "direct_absorption_at_589_nm_per_μm": 0, "efficiency_of_an_ideal_solar_cell_0.5_μm_thick_by_direct_absorption_percent": 1.7}, "structure": {"cell": {"a": 7.566, "b": 9.452, "c": 11.349, "alpha": 105.14, "beta": 103.2, "gamma": 100.52}, "sites": [["C", "2i", 0.025, 0.3108, 0.3471], ["C", "2i", 0.0919, 0.4674, 0.3929], ["C", "2i", 0.1061, 0.5047, 0.7793], ["C", "2i", 0.1148, 0.7561, 0.7693], ["C", "2i", 0.1403, 0.8802, 0.1979], ["C", "2i", 0.1346, 0.8884, 0.0773], ["C", "2i", 0.181, 0.6596, 0.8336], ["C", "2i", 0.1977, 0.919, 0.8186], ["C", "2i", 0.2636, 0.0058, 0.0643], ["C", "2i", 0.2721, 0.023, 0.9417], ["C", "2i", 0.3331, 0.1421, 0.8119], ["C", "2i", 0.3831, 0.0935, 0.2933], ["C", "2i", 0.357, 0.2469, 0.6333], ["C", "2i", 0.3866, 0.1122, 0.1769], ["C", "2i", 0.405, 0.4892, 0.199], ["C", "2i", 0.4072, 0.2602, 0.7629], ["C", "2i", 0.4299, 0.3687, 0.5965], ["C", "2i", 0.4675, 0.6044, 0.1524], ["H", "2i", 0.0419, 0.7901, 0.2103], ["H", "2i", 0.0291, 0.8055, 0.9951], ["H", "2i", 0.0803, 0.2415, 0.4011], ["H", "2i", 0.123, 0.7559, 0.4329], ["H", "2i", 0.1587, 0.4282, 0.8266], ["H", "2i", 0.2013, 0.522, 0.4829], ["H", "2i", 0.2293, 0.9141, 0.4318], ["H", "2i", 0.211, 0.9491, 0.6405], ["H", "2i", 0.2937, 0.7055, 0.9224], ["H", "2i", 0.2603, 0.1454, 0.5624], ["H", "2i", 0.3119, 0.3821, 0.1335], ["H", "2i", 0.3947, 0.3617, 0.4965], ["H", "2i", 0.4239, 0.5894, 0.0513], ["H", "2i", 0.4836, 0.1716, 0.3809], ["H", "2i", 0.4859, 0.2076, 0.1732], ["O", "2i", 0.1843, 0.8613, 0.4884], ["N", "2i", 0.0279, 0.5597, 0.3325], ["N", "2i", 0.2629, 0.9791, 0.3051], ["N", "2i", 0.2338, 0.9987, 0.7385], ["N", "2i", 0.3559, 0.1603, 0.935], ["N", "2i", 0.4559, 0.4997, 0.3225]], "relaxed_in": "r²SCAN+rVV10", "starting_structure": "a measured one from the Crystallography Open Database"}, "ground_state": {"method": "r²SCAN+rVV10", "program": "dft", "energy_above_hull_meV_per_atom": 200, "magnetic_order": "none"}, "notes_on_the_results": {"notes": ["Every transition is moved up by 0.65 eV, which makes the least direct gap 3.40 eV, as in HSE06. The band gap in HSE06 is 3.35 eV, and without phonons nothing is absorbed between the two.", "The transition across r²SCAN+rVV10's least direct gap, at a point near k = (0.48, 0.36, −0.37), is weak: its Kane energy 2|p|²/m is 0.75 eV, as a mean over polarisations. The first transition at that point whose mean Kane energy is 1 eV or more lies 0.31 eV higher. But absorption is strong just above that gap, so the transition across the least direct gap doesn't describe the edge.", "Some polarisation reaches 1 per μm at 3.40 eV, and each has done so by 4.10 eV. But they don't all reach it at once until 4.38 eV.", "Up to 10 eV, the mean ε₂, smoothed by 0.1 eV, has peaks of 6.4 at 3.7 eV, 3.6 at 5.0 eV, 4.0 at 6.0 eV and 1.5 at 7.8 eV.", "The remaining notes are on the crystal's structure and ground state.", "Its volume ends 8% smaller and its cell's a ends 7% shorter than in the measured structure from which it began. The calculation leaves out thermal and zero-point expansion."]}, "run_times": {"this_property": ["HSE06 single point with band energies (78 atoms, 12 k-points, bands at 7 k-points): 90 s on 32 vCPUs (Intel Xeon).", "r²SCAN+rVV10 single point with independent-particle optics (78 atoms, 36 k-points, 300 bands, k·p interpolation between the k-points): 2.2 min on 16 vCPUs (Intel Xeon).", "r²SCAN+rVV10 single point with independent-particle optics (78 atoms, 36 k-points, 1 k-point for the optics, 108 empty bands): 58 s on 16 vCPUs (Intel Xeon).", "Together these used 99 vCPU-minutes."]}}